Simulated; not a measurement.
{"material": "Pd(111) on LiF(110) (rock salt structure)", "family": "metal films on oxides and halides", "design": {"metal": "Pd(111)", "substrate": "LiF(110)"}, "interface": "Pd(111) on LiF(110) (rock salt structure)", "metal_structure": "fcc", "model": "A clean film on a clean face, at 0 K. It is strained to a common cell with at least six of its atoms to a layer, and never to a smaller one or a multiple of that, even where the two lattices match, so it usually meets the face at many different sites. The work of adhesion is the work to part them, or twice the metal's surface energy if that is less. The contact angle follows from it by the Young–Dupré equation.", "method": "r²SCAN+rVV10 with PAW at 450 eV, in the DFT code. The learned potential PET-MAD searched for the face's reconstruction and the film's placing, and DFT relaxed the lowest that it found, with the ceramic's lower half held and the film's outer layers rigid. There is no dipole correction. Each material's crystal and surface energy, and an insulator's band edges, were calculated once beforehand, and aren't among this design's timed runs.", "check_against_measurements": {"summary": "The work of adhesion was compared with published wetting, mostly read at second hand (Harding 1970, Ogino 1973, Li 1992, Gladkikh 2015, and others). Nearly all is of liquid drops, whose works were divided by 0.78, the median ratio of the liquids' measured tensions to the calculated surface energies. On 46 pairs, changes were 0.73 J/m² off, against 0.84 for predicting none, but changes of substrate alone were no better than predicting none, and Fe, Co and Ni on silica came out about 1 J/m² too low. So the least change is supported only for a change of metal. A single contact angle, fitted to all pairs, does better, at 0.60. Pairs that reacted in the laboratory were left out, though some are allowed here, such as Ti on MgO. The angle was not scored, and the height and the barrier are unchecked. Three pairs that were found later, on Y₂O₃ and BaTiO₃, were missed by 0.4 to 0.6 J/m², and leave those figures nearly as they are. Only 16 of the listed crystals were compared, so the rest are unchecked, as are films of Sb, Bi and compounds.", "properties": {"work of adhesion": {"bar": "missed, with an error in a change of 0.73 J/m² where at most 0.45 was allowed, and 73% of signs right where 80% were needed", "least_change_taken_as_resolved": "0.8 J/m²"}}, "failed": {"a work of adhesion's change between two substrates": "an error in a change of 0.68 J/m², against a bar of 0.45 and 0.60 for predicting no change"}}, "work_of_adhesion_J_per_m2": 0.65, "work_to_part_J_per_m2": 0.65, "work_to_part_before_sides_relax_J_per_m2": 0.68, "work_to_part_by_PET_MAD_J_per_m2": 0.46, "given_back_as_sides_relax_J_per_m2": {"film": 0.01, "ceramic": 0.01}, "contact_angle_degrees": 131, "metal_surface_energy_J_per_m2": 1.89, "ceramic_surface_energy_mean_of_both_faces_J_per_m2": 1.05, "first_layer_above_highest_ceramic_atom_angstrom": 2.46, "first_layer_to_nearest_ceramic_atom": {"Pd–F": {"least_angstrom": 2.45, "mean_angstrom": 2.83, "film_atoms": 10, "film_atoms_near_the_least": 6, "near_means_within_angstrom": 0.35}, "Pd–Li": {"least_angstrom": 2.66, "mean_angstrom": 2.9, "film_atoms": 10, "film_atoms_near_the_least": 8, "near_means_within_angstrom": 0.35}}, "in_the_top_angstrom_of_a_cell_of_the_bare_face": "1 F and 1 Li", "area_angstrom2": 67.0, "film_principal_strains": [0.021, 0.0003], "angle_as_laid_between_film_shortest_in_plane_bond_and_face_shortest_repeat_degrees": 25.2, "k_mesh": [5, 2, 1], "electron_barrier_with_HSE06_edges_eV": 6.66, "ceramic_HSE06_gap_on_its_mesh_eV": 11.8, "barrier_range_over_the_middle_atoms_eV": 0.23, "barrier_definition": "The bulk's HSE06 conduction edge, lined up on the electrostatic potential at the slab's middle atoms, less the slab's r²SCAN+rVV10 Fermi level. The range is the span of those atoms' line-ups. That span is between single sites of a thin, relaxed slab, and isn't the mean's error. In 173 test designs the innermost atoms alone moved the mean by at most about 0.25 eV.", "bulk_HSE06_and_r2SCAN_edges_seconds_on_16_CPUs": 9, "structure_relaxed_by_PET_MAD": {"cell_angstrom": [[2.81, 3.973, 0.0], [-11.238, 7.946, 0.0], [0.0, 0.0, 27.164]], "elements": ["F", "F", "F", "F", "F", "F", "Li", "Li", "Li", "Li", "Li", "Li", "F", "F", "F", "F", "F", "F", "Li", "Li", "Li", "Li", "Li", "Li", "F", "F", "F", "F", "F", "F", "Li", "Li", "Li", "Li", "Li", "Li", "F", "F", "F", "F", "F", "F", "Li", "Li", "Li", "Li", "Li", "Li", "F", "F", "F", "F", "F", "F", "Li", "Li", "Li", "Li", "Li", "Li", "F", "F", "F", "F", "F", "F", "Li", "Li", "Li", "Li", "Li", "Li", "Pd", "Pd", "Pd", "Pd", "Pd", "Pd", "Pd", "Pd", "Pd", "Pd", "Pd", "Pd", "Pd", "Pd", "Pd", "Pd", "Pd", "Pd", "Pd", "Pd", "Pd", "Pd", "Pd", "Pd", "Pd", "Pd", "Pd", "Pd", "Pd", "Pd", "Pd", "Pd", "Pd", "Pd", "Pd", "Pd", "Pd", "Pd", "Pd", "Pd"], "positions_angstrom": [[-8.432, 9.934, 5.5], [-5.622, 5.961, 5.5], [-5.622, 9.934, 5.5], [-2.813, 5.961, 5.5], [-0.003, 1.988, 5.5], [-0.003, 5.961, 5.5], [-8.429, 7.94, 5.62], [-2.81, 7.94, 5.62], [-5.62, 7.94, 5.62], [-2.81, 3.967, 5.62], [-8.429, 11.913, 5.62], [-0.001, 3.967, 5.62], [-7.026, 7.948, 6.854], [-4.217, 3.974, 6.854], [-4.217, 7.948, 6.854], [-1.407, 3.974, 6.854], [-9.836, 7.948, 6.854], [1.402, 3.974, 6.854], [-7.028, 9.931, 6.802], [-4.218, 5.958, 6.802], [-7.028, 5.958, 6.802], [-1.409, 5.958, 6.802], [1.401, 1.984, 6.802], [-1.409, 1.984, 6.802], [-8.428, 9.933, 8.314], [-5.619, 5.96, 8.314], [-8.428, 5.96, 8.314], [-2.81, 5.96, 8.314], [-0.0, 1.987, 8.314], [-2.81, 1.987, 8.314], [-8.428, 7.946, 8.314], [-5.619, 3.973, 8.314], [-5.619, 7.946, 8.314], [-2.81, 3.973, 8.314], [0.0, 0.0, 8.314], [-0.0, 3.973, 8.314], [-7.02, 7.947, 9.718], [-4.214, 3.972, 9.721], [-4.212, 7.949, 9.717], [-1.407, 3.974, 9.721], [-9.834, 7.944, 9.719], [1.404, 3.97, 9.709], [-7.023, 9.931, 9.671], [-4.213, 5.961, 9.666], [-7.022, 5.963, 9.671], [-1.404, 5.958, 9.662], [1.405, 1.981, 9.669], [-1.403, 1.982, 9.663], [-8.427, 9.919, 11.164], [-5.609, 5.962, 11.163], [-5.619, 9.943, 11.165], [-2.815, 5.956, 11.156], [-0.006, 1.983, 11.153], [0.004, 5.958, 11.15], [-8.427, 7.943, 11.199], [-2.808, 7.946, 11.196], [-5.606, 7.951, 11.191], [-2.809, 3.966, 11.185], [2.8, 3.961, 11.187], [0.003, 3.964, 11.189], [-6.996, 7.941, 12.531], [-4.201, 3.94, 12.542], [-4.188, 7.971, 12.533], [-1.418, 3.994, 12.544], [-9.865, 7.949, 12.541], [1.382, 3.956, 12.506], [-7.022, 9.925, 12.416], [-4.213, 5.956, 12.398], [-7.026, 5.969, 12.411], [-1.401, 5.949, 12.384], [-9.832, 9.924, 12.407], [-1.398, 1.96, 12.389], [1.297, 8.436, 14.902], [1.008, 5.67, 15.01], [-0.945, 10.049, 15.022], [-1.246, 7.289, 14.911], [-3.236, 11.634, 14.912], [-3.497, 8.841, 14.946], [-5.462, 13.226, 14.988], [-5.738, 10.429, 14.994], [-7.704, 14.818, 14.967], [-7.981, 12.026, 14.906], [-0.627, 5.784, 17.174], [1.924, 6.98, 17.21], [-2.845, 7.376, 17.216], [-0.316, 8.555, 17.2], [-5.108, 8.944, 17.199], [-2.589, 10.147, 17.188], [-7.354, 10.55, 17.209], [-4.818, 11.738, 17.217], [-9.582, 12.139, 17.205], [-7.077, 13.33, 17.198], [0.314, 7.082, 19.418], [0.033, 4.301, 19.418], [-1.934, 8.672, 19.418], [-2.215, 5.89, 19.418], [-4.181, 10.261, 19.418], [-4.462, 7.48, 19.418], [-6.429, 11.85, 19.418], [-6.71, 9.069, 19.418], [-8.677, 13.44, 19.418], [-8.958, 10.658, 19.418], [1.25, 8.407, 21.664], [0.969, 5.626, 21.664], [-0.997, 9.996, 21.664], [-1.278, 7.215, 21.664], [-3.245, 11.585, 21.664], [-3.526, 8.804, 21.664], [-5.492, 13.175, 21.664], [-5.773, 10.393, 21.664], [-7.74, 14.764, 21.664], [-8.021, 11.983, 21.664]]}, "structure_relaxed_by_DFT": {"cell_angstrom": [[2.81, 3.973, 0.0], [-11.238, 7.946, 0.0], [0.0, 0.0, 27.164]], "elements": ["F", "F", "F", "F", "F", "F", "Li", "Li", "Li", "Li", "Li", "Li", "F", "F", "F", "F", "F", "F", "Li", "Li", "Li", "Li", "Li", "Li", "F", "F", "F", "F", "F", "F", "Li", "Li", "Li", "Li", "Li", "Li", "F", "F", "F", "F", "F", "F", "Li", "Li", "Li", "Li", "Li", "Li", "F", "F", "F", "F", "F", "F", "Li", "Li", "Li", "Li", "Li", "Li", "F", "F", "F", "F", "F", "F", "Li", "Li", "Li", "Li", "Li", "Li", "Pd", "Pd", "Pd", "Pd", "Pd", "Pd", "Pd", "Pd", "Pd", "Pd", "Pd", "Pd", "Pd", "Pd", "Pd", "Pd", "Pd", "Pd", "Pd", "Pd", "Pd", "Pd", "Pd", "Pd", "Pd", "Pd", "Pd", "Pd", "Pd", "Pd", "Pd", "Pd", "Pd", "Pd", "Pd", "Pd", "Pd", "Pd", "Pd", "Pd"], "positions_angstrom": [[-8.432, 9.934, 5.5], [-5.622, 5.961, 5.5], [-5.622, 9.934, 5.5], [-2.813, 5.961, 5.5], [-0.003, 1.988, 5.5], [-0.003, 5.961, 5.5], [-8.429, 7.94, 5.62], [-2.81, 7.94, 5.62], [-5.62, 7.94, 5.62], [-2.81, 3.967, 5.62], [-8.429, 11.913, 5.62], [-0.001, 3.967, 5.62], [-7.026, 7.948, 6.854], [-4.217, 3.974, 6.854], [-4.217, 7.948, 6.854], [-1.407, 3.974, 6.854], [-9.836, 7.948, 6.854], [1.402, 3.974, 6.854], [-7.028, 9.931, 6.802], [-4.218, 5.958, 6.802], [-7.028, 5.958, 6.802], [-1.409, 5.958, 6.802], [1.401, 1.984, 6.802], [-1.409, 1.984, 6.802], [-8.428, 9.933, 8.314], [-5.619, 5.96, 8.314], [-8.428, 5.96, 8.314], [-2.81, 5.96, 8.314], [0.0, 1.987, 8.314], [-2.81, 1.987, 8.314], [-8.428, 7.946, 8.314], [-5.619, 3.973, 8.314], [-5.619, 7.946, 8.314], [-2.81, 3.973, 8.314], [0.0, 0.0, 8.314], [0.0, 3.973, 8.314], [-7.021, 7.946, 9.692], [-4.214, 3.971, 9.698], [-4.213, 7.949, 9.69], [-1.405, 3.974, 9.699], [-9.835, 7.946, 9.694], [1.405, 3.97, 9.687], [-7.023, 9.932, 9.673], [-4.215, 5.961, 9.669], [-7.022, 5.963, 9.67], [-1.404, 5.96, 9.668], [1.405, 1.983, 9.668], [-1.403, 1.984, 9.668], [-8.423, 9.92, 11.132], [-5.61, 5.961, 11.13], [-5.621, 9.944, 11.132], [-2.816, 5.955, 11.13], [-0.004, 1.985, 11.126], [0.007, 5.961, 11.128], [-8.427, 7.946, 11.17], [-2.808, 7.947, 11.167], [-5.608, 7.957, 11.158], [-2.81, 3.971, 11.165], [2.801, 3.963, 11.156], [0.005, 3.971, 11.163], [-6.996, 7.94, 12.464], [-4.205, 3.936, 12.48], [-4.199, 7.973, 12.458], [-1.409, 4.001, 12.482], [-9.859, 7.95, 12.469], [1.395, 3.951, 12.446], [-7.022, 9.932, 12.416], [-4.223, 5.971, 12.393], [-7.028, 5.975, 12.396], [-1.404, 5.956, 12.383], [-9.826, 9.92, 12.392], [-1.392, 1.973, 12.387], [1.303, 8.457, 14.879], [1.016, 5.694, 15.008], [-0.935, 10.074, 15.014], [-1.243, 7.306, 14.893], [-3.225, 11.654, 14.884], [-3.484, 8.871, 14.924], [-5.446, 13.255, 14.968], [-5.723, 10.451, 14.975], [-7.691, 14.837, 14.945], [-7.963, 12.05, 14.883], [-0.634, 5.784, 17.148], [1.931, 6.989, 17.182], [-2.841, 7.39, 17.189], [-0.314, 8.549, 17.171], [-5.108, 8.943, 17.167], [-2.591, 10.158, 17.16], [-7.351, 10.559, 17.178], [-4.815, 11.744, 17.184], [-9.577, 12.137, 17.177], [-7.08, 13.33, 17.167], [0.304, 7.072, 19.375], [0.024, 4.29, 19.375], [-1.943, 8.661, 19.375], [-2.224, 5.88, 19.375], [-4.191, 10.25, 19.375], [-4.472, 7.469, 19.375], [-6.438, 11.84, 19.375], [-6.719, 9.058, 19.375], [-8.686, 13.429, 19.375], [-8.967, 10.648, 19.375], [1.241, 8.396, 21.622], [0.96, 5.615, 21.622], [-1.007, 9.985, 21.622], [-1.288, 7.204, 21.622], [-3.254, 11.575, 21.622], [-3.535, 8.794, 21.622], [-5.502, 13.164, 21.622], [-5.783, 10.383, 21.622], [-7.749, 14.753, 21.622], [-8.03, 11.972, 21.622]]}, "run_times": ["search of a film's placings with PET-MAD (112 atoms): 45 s on 16 vCPUs (AMD EPYC).", "r²SCAN+rVV10 relaxation of a slab, 5 runs (40 to 112 atoms): 43 to 277 s each on 16 vCPUs (AMD EPYC, Intel Xeon).", "r²SCAN+rVV10 levels of a slab (112 atoms): 80 s on 16 vCPUs (AMD EPYC)."]}